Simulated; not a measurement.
{"step": "Rh(CO)* → Rh* + CO*", "face": "RhAl(110)", "about": "Part of a network of reactions for the thermal atomic layer deposition of RhAl on itself. The slab was cut from the crystal at rev-vdW-DF2's lattice (a = 2.990 Å), and is 6.4 Å thick, with its lowest 50% of atoms held and Al and Rh outermost. In rev-vdW-DF2 it had the lowest surface energy of 8 endings of 5 low-index faces that aren't polar, each in its smallest cell, at chemical potentials midway between those of the film's equilibria with its two neighbouring solids. In rev-vdW-DF2's tests of this slab with Cl, CO and an adatom, a finer k-mesh than the energies' moved an energy of adsorption by up to 0.04 eV (2.3%), a wider cell (where the site was the same) by 0.009 eV (0.5%), and more held layers by 0.06 eV (3.7%), where the percentages are of those energies' mean size.", "method": "Plane-wave PAW DFT in our DFT code. rev-vdW-DF2 made the structures and vibrations, from starts that learned potentials proposed, and r²SCAN+rVV10, optB88-vdW and RPBE are single points on those structures. optB88-vdW is close kin to rev-vdW-DF2, so their agreement shows little, and RPBE has no dispersion, so it binds large fragments too weakly. A star marks what is adsorbed. Each fragment is alone in its cell on a clean face, where a film that grows is crowded and rough. Energies are electronic, with no zero-point energy unless they say so. The slab is Al32Rh32, with its lowest 32 atoms held, in a cell of 1.01 nm² by 22.5 Å, with a dipole correction. Its k-mesh is 2×2 shifted for structures and 3×3 for energies, which are extrapolated from a Gaussian smearing of 0.2 eV. Each energy had a search for lower electronic states. rev-vdW-DF2's also tested for a magnet, and the other methods have spin only where it found one. Wavenumbers are with the slab held still, so by the reduced mass the stretch of a bond to one of its atoms is too low, by up to about half where that atom is much the lighter. Reactants and products are each at their lowest found, and apart, from runs that aren't among those timed here. Atoms count as bonded within 1.22 times the sum of their covalent radii plus 0.1 Å, and hollows of different stacking aren't told apart.", "search": "The learned potential PET-MAD began 18 scans and 40 guesses with the bonds half made, and refined the lowest, which it also tried at 24 other places. Another learned potential climbed from 32 copies of the lowest tops. DFT tried 1 of the lowest paths, and a lower one may exist. Moves between sites and conformers are taken to be faster than the step. One calculator jumped between all these structures, which is the likely cause of any warning on its trajectory's energy.", "known_errors": ["Against 15 barriers of small molecules on Ru, Rh, Ir and NiAl, derived from measurements (three are those of functionals that match molecular beams, one of them RPBE), the mean absolute error was 0.41 eV (46% of the mean size) in rev-vdW-DF2, 0.50 (55%) in r²SCAN+rVV10, 0.35 (39%) in optB88-vdW and 0.16 (18%) in RPBE. On average rev-vdW-DF2 put the 7 from the gas 0.56 eV (77%) too low, the 5 splittings on the surface 0.29 eV (31%) too low and the 3 recombinations 0.28 eV (22%) too high. In rev-vdW-DF2, 29 differences between them of over 0.2 eV (0.87 on average) were 58% off, and 86% had the right sign. So rev-vdW-DF2 missed our pass mark (0.2 eV and 25%, with differences under 50% off and 85% right in sign). RPBE met it. Trends between faces are barely tested. No measured case had a halogen, a precursor or a large ligand, or was on Mo or a silicide.", "In all 26 whole reactions that were checked against tabulated enthalpies (of metal halides, carbonyls and RuO₄), all four methods put the way from the gaseous precursor to the film too far uphill, by a mean 1.6 to 1.9 eV a molecule (47% to 57% of the mean size). Their spread doesn't show this error, and how it's shared among the steps is unknown.", "A random 162 steps were searched again on PET-MAD alone, about three times as hard and from another seed. In rev-vdW-DF2 its top was over 0.1 eV lower (about 14% of a typical barrier) in 24, and that much higher in 11. Only 10 of the lower ones were converged saddles that lead to the products, and those were at most 0.5 eV lower.", "As a test of the program alone, VASP made r²SCAN+rVV10 single points on the same structures for 1099 steps of smaller fragments without spin. Its barriers differed from our DFT code's by a mean 0.004 eV (0.6% of their mean size), and by at most 0.03."], "outcome": "The top is a saddle that was converged on DFT's forces, with a negative curvature along its mode. DFT relaxations from its two sides gave the structures before and after it. Those could stop at 0.05 eV/Å, so either may be a shelf and no true minimum.", "top_above_the_reactants_eV": {"rev-vdW-DF2": 0.42, "r²SCAN+rVV10": 0.38, "optB88-vdW": 0.46, "RPBE": 0.56, "range": "0.18 eV, 40% of their mean size (0.08 eV without RPBE)"}, "reaction_energy_eV": {"rev-vdW-DF2": 0.17, "r²SCAN+rVV10": 0.16, "optB88-vdW": 0.18, "RPBE": 0.15, "range": "0.03 eV, 18% of their mean size (0.02 eV without RPBE)", "signs": "agree"}, "rates": {"about": "By transition-state theory, at kT/h over the highest in free energy of the top and the two sides, with no tunnelling, diffusion or count of equivalent paths. Where two fragments meet, a constant is per site, and is to be multiplied by both coverages. The adsorbate's atoms vibrate harmonically on a rigid slab, with imaginary modes and those under 50 cm⁻¹ raised to that, which understates the entropy of what is loosely bound.", "°C": [200, 300, 400], "forward": {"rev-vdW-DF2_zero_point_change_to_the_top_eV": -0.03, "rev-vdW-DF2_prefactor_over_the_top_at_300_°C_per_s": "2.1e+12", "log10_rate_constant_per_s": {"rev-vdW-DF2": [8.1, 8.8, 9.4], "r²SCAN+rVV10": [8.6, 9.2, 9.7], "optB88-vdW": [7.7, 8.5, 9.1], "RPBE": [6.6, 7.6, 8.3], "range": [2.0, 1.6, 1.4], "range_without_RPBE": [0.9, 0.7, 0.6]}}, "backward": {"rev-vdW-DF2_zero_point_change_to_the_top_eV": -0.03, "rev-vdW-DF2_prefactor_over_the_top_at_300_°C_per_s": "2.2e+12", "log10_rate_constant_per_s": {"rev-vdW-DF2": [9.9, 10.4, 10.7], "r²SCAN+rVV10": [10.4, 10.7, 11.0], "optB88-vdW": [9.6, 10.1, 10.5], "RPBE": [8.3, 9.1, 9.6], "range": [2.1, 1.6, 1.4], "range_without_RPBE": [0.8, 0.6, 0.5]}}}, "in_rev-vdW-DF2": {"apart": {"Rh(CO)*": "Rh to 2 Al and 2 Rh", "Rh*": "Rh to 2 Al and 2 Rh", "CO*": "C to 1 Rh"}, "along_the_path": {"before": {"eV_against_the_top_on_the_structures_mesh": -0.12, "parting_Rh1–C2_Å": 2.07, "bonded": "Rh to 2 Al and 2 Rh; C to 1 Al and 2 Rh"}, "top": {"eV_against_the_top_on_the_structures_mesh": 0.0, "parting_Rh1–C2_Å": 2.5, "bonded": "Rh to 2 Al and 2 Rh; C to 1 Rh"}, "after": {"eV_against_the_top_on_the_structures_mesh": -0.21, "parting_Rh1–C2_Å": 3.73, "bonded": "Rh to 2 Al and 2 Rh; C to 1 Rh"}}, "at_the_top": {"bonds_to_the_slab_Å": {"Rh1–Al(s)": [2.29, 2.39], "Rh1–Rh(s)": [2.72, 2.91], "C2–Rh(s)": [1.92]}, "own_bonds_Å": {"Rh1–C2": 2.5, "C2–O3": 1.18}, "bader_charge_e": -1.2, "bader_charges_e": {"Rh1": -0.86, "C2": 0.78, "O3": -1.12}, "work_function_eV": {"clean": 5.05, "with_it": 4.98}, "d_band_centre_of_the_bonded_atoms_when_clean_eV": -1.61, "largest_move_of_a_slab_atom_Å": 0.23, "wavenumbers_cm-1": "147i 76 82 131 176 202 350 370 1796", "structure_Å": "Rh1 0.00 0.00 1.64; C2 -0.23 2.49 1.69; O3 -0.37 2.15 2.82; Al(s) -0.90 -1.53 0.04; Al(s) 1.03 0.98 -0.16; Rh(s) -1.78 0.99 -0.16; Rh(s) 1.74 -1.51 -0.15; Rh(s) -0.08 3.36 -0.01"}}, "run_times": ["a search for a fragment's poses with the learned potential PET-MAD (67 atoms): 224 s on 16 vCPUs (AMD EPYC).", "a search for a step's saddles with the learned potential PET-MAD (67 atoms): 625 s on 16 vCPUs (Intel Xeon).", "rev-vdW-DF2 search for a saddle and its ends in our DFT code, with the learned potential PET-MAD choosing the steps (67 atoms): 291 s on 16 vCPUs (Intel Xeon).", "rev-vdW-DF2 relaxation of a slab in our DFT code (64 atoms): 21 s on 16 vCPUs (AMD EPYC).", "rev-vdW-DF2 single point on a slab in our DFT code, with a search for lower electronic states, 3 runs (64 to 67 atoms): 12 to 748 s each on 16 vCPUs (AMD EPYC, Intel Xeon).", "r²SCAN+rVV10 single point on a slab in our DFT code, with a search for lower electronic states, 2 runs (64 to 67 atoms): 55 to 78 s each on 16 vCPUs (AMD EPYC).", "optB88-vdW single point on a slab in our DFT code, with a search for lower electronic states, 2 runs (64 to 67 atoms): 19 to 25 s each on 16 vCPUs (AMD EPYC).", "RPBE single point on a slab in our DFT code, with a search for lower electronic states, 2 runs (64 to 67 atoms): 16 to 34 s each on 16 vCPUs (AMD EPYC, Intel Xeon).", "searches for saddles and their ends with a learned potential, and not DFT (67 atoms): 17 s on one shared H100.", "rev-vdW-DF2 force constants of an adsorbate by finite differences in our DFT code (67 atoms): 274 s on 16 vCPUs (Intel Xeon)."]}